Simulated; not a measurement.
{"formula": "Th5Os2Au2", "space_group": "Cmce", "property": "relaxed structure and formation energy", "method": {"name": "r²SCAN", "program": "our DFT code", "known_error": "On alloys and other crystals with few anions or none in our tests, it missed measured formation enthalpies by 0.05 eV per atom and volumes by 1.5% on average."}, "notes": ["A learned potential took the relaxation's first steps, and DFT finished it. No distortion of lower symmetry was looked for, except any that an order of spins or orbitals brings, so the crystal may be unstable against one.", "The values with spin–orbit coupling rest on a further run, with no atom moved. All the others leave it out. In our tests on ThN and ThTe, the coupling raised the formation energy by 0.01 eV per atom in our DFT code, but by 0.06 and 0.03 in VASP.", "The hull is built from a list of measured and predicted phases of these elements, in the same method. Most of those were relaxed by a learned potential and then loosely by DFT, which in a few left the potential's cell as it was.", "In our tests the cohesive energies of 22 transition metals missed by 0.4 eV per atom on average, and a compound carries its elements' errors in proportion.", "In our tests the cohesive energies of Th to Cm missed by up to 1 eV per atom.", "The states at the Fermi level are averaged over about 0.1 eV.", "A label such as Th1 counts that element's sites, in the structure's order.", "The formation energy is relative to fcc Th, hcp Os and fcc Au.", "Our list of phases has no other structure of this formula, so none was compared.", "Thorium has no stable isotope, so this crystal is radioactive."], "structure": {"cell": {"a": 15.465, "b": 7.744, "c": 7.893}, "sites": [["Th", "4a", 0, 0, 0], ["Th", "16g", 0.125, 0.1632, 0.3358], ["Os", "8f", 0, 0.1405, 0.6358], ["Au", "8d", 0.2101, 0, 0]], "relaxed_in": "r²SCAN", "before_relaxation": {"source": "a calculated one from the Alexandria database", "space_group": "Cmce", "cell": {"a": 15.533, "b": 7.791, "c": 7.861}, "sites": [["Th", "4a", 0, 0, 0], ["Th", "16g", 0.125, 0.1653, 0.3364], ["Os", "8f", 0, 0.1389, 0.6371], ["Au", "8d", 0.2106, 0, 0]]}}, "values": {"formation_energy_eV_per_atom": -0.522, "energy_above_hull_meV_per_atom": 41, "cohesive_energy_eV_per_atom": 6.39, "band_gap_eV": 0.0, "states_at_fermi_level_per_eV_per_atom": 0.81, "unenhanced_sommerfeld_coefficient_mJ_per_K2_per_mol_of_atoms": 1.91, "density_g_per_cm3": 13.59, "volume_Å3_per_atom": 26.26, "magnetic_order": "none", "formation_energy_with_spin_orbit_eV_per_atom": -0.539, "band_gap_with_spin_orbit_eV": 0.0, "states_at_fermi_level_with_spin_orbit_per_eV_per_atom": 0.81, "dimensions_of_bonding": 3, "is_polar": false, "nearest_neighbours_Å": {"Th–Os": 2.92, "Th–Au": 3.13}, "neighbours": {"Th1": "4 Os (2 at 2.98 and 2 at 3.07 Å), 2 Au at 3.25 Å and 8 Th (4 at 3.50 and 4 at 3.52 Å)", "Th2": "3 Os (1 at 2.92, 1 at 3.05 and 1 at 3.06 Å), 3 Au (1 at 3.13, 1 at 3.20 and 1 at 3.22 Å) and 4 Th at 3.50 to 3.87 Å", "Os": "8 Th at 2.92 to 3.07 Å and 1 Os at 3.05 Å", "Au": "7 Th at 3.13 to 3.25 Å"}, "lowest_mixture_of_other_formulas": [{"formula": "Th2OsAu", "space_group": "P2_1/m", "share_of_atoms": 0.889, "formation_energy_eV_per_atom": -0.634, "structure_is_by_analogy": true}, {"formula": "Th", "share_of_atoms": 0.111}], "energy_above_that_mixture_meV_per_atom": 41}, "notes_on_the_results": {"notes": ["The relaxed crystal is itself among the listed phases, one from Alexandria.", "No lower state came from starting with parallel or opposed spins."]}, "run_times": {"relaxation_and_ground_state": ["The learned potential PET-MAD, first guess at the structure, which DFT may not use (18 atoms): 12 s on 4 vCPUs (AMD EPYC).", "Our DFT code, r²SCAN single point, 3 runs (18 atoms): from 54 s (90 k-points, light settings) to 81 s (3×3×3 k-mesh, spin-polarised) on 4 vCPUs, summing to 3.2 min.", "Our DFT code, r²SCAN single point, 15 runs: from 13 s (18 atoms, 200 k-points) to 9.4 min (36 atoms, 72 k-points, spin-polarised, light settings) on 16 vCPUs, summing to 25 min.", "Our DFT code, r²SCAN relaxation (18 atoms, 90 k-points, 8 steps): 2.8 min on 16 vCPUs (Intel Xeon).", "Our DFT code, r²SCAN single point with band energies (18 atoms, 90 k-points, bands at 122 k-points): 29 s on 16 vCPUs (AMD EPYC).", "Our DFT code, r²SCAN single point with density of states (18 atoms, 48 k-points, 384-point k-mesh for the density of states): 20 s on 16 vCPUs (AMD EPYC).", "Our DFT code, r²SCAN+SOC single point with density of states (18 atoms, 48 k-points, 384-point k-mesh for the density of states): 7.5 min on 16 vCPUs (AMD EPYC).", "Together these used 9.8 vCPU-hours."]}}